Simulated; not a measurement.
{"formula": "KNa2FeO3", "space_group": "Pnma", "property": "orbital make-up of the electronic states", "method": {"name": "r²SCAN+U (U = 2.5 eV on Fe), with Löwdin's projections of the states", "program": "our DFT code", "known_error": "In our tests on eleven compounds of Cr to Ni, VASP's U, which acts on other orbitals than our DFT code's, gave the d states 1 to 9 points more of the valence edge, in one made the lowest empty state another band's, and moved the d states' centre up by up to 0.4 eV and the anion's p down by up to 0.6 in the five where those were compared, while another choice of orbitals often changes a share by 10 to 60% of itself."}, "notes": ["Our DFT code projects the states on free atoms' orbitals, made orthogonal by Löwdin's method, and our own script averages over energy, so counts and shares are approximate.", "A shell's centre is the mean energy of the middle 80% of its filled states, over all its element's atoms, and its marks are the means around their 10% and 90% points. Its count includes its share of the bonds, so a formally empty shell has one too.", "What a shell has below the lowest energy that is counted, as in the 2s bands of N, O and F, is left out, so its count can be short.", "Energies are from the valence-band top, and states are counted down to −12 eV, or −17 for K 3p. A shell may have gaps between its marks, so its centre is a mean and needn't be a level. Weight in a distant band can pull a mark far out, and the centre too.", "The U lowers the filled states of the shell that it acts on and raises the empty ones, so these figures depend on its size.", "The shares of the highest filled and the lowest empty state are means over any states that are degenerate with them. Those within 0.3 eV can differ, since a flatter band nearby can outweigh that state.", "The rest of the states lies in shells that aren't named, such as most elements' outer s, or in no orbital, as between the atoms. At the lowest empty state it is so large that the named shells are a poor description. Most metals' empty p shells aren't projected on, so their neighbours' counts and shares take in part of that weight.", "The remaining notes are on the crystal's structure and ground state.", "In our tests on oxides, the gap in r²SCAN with a U missed measured ones by 0.5 eV on average, and was about as often too wide as too narrow.", "r²SCAN+U can choose the wrong magnetic order, or give one to a crystal that really has none."], "values": {"filled_shells": {"K 3p": {"electrons_per_atom": 6.0, "centre_eV": -12.93, "lower_mark_eV": -13.1, "upper_mark_eV": -12.8}, "Fe 3d": {"electrons_per_atom": 5.8, "centre_eV": -4.61, "lower_mark_eV": -5.9, "upper_mark_eV": -0.9}, "O 2p": {"electrons_per_atom": 5.3, "centre_eV": -1.7, "lower_mark_eV": -4.0, "upper_mark_eV": -0.4}}, "shares_within_0.3_eV_of_the_valence_band_top_percent": {"O 2p": 76, "Fe 3d": 19, "the rest": 5}, "shares_within_0.3_eV_of_the_conduction_band_bottom_percent": {"Fe 3d": 80, "O 2p": 11, "the rest": 8}, "shares_of_the_highest_filled_state_percent": {"O 2p": 76, "Fe 3d": 20, "the rest": 4}, "shares_of_the_lowest_empty_state_percent": {"Fe 3d": 4, "O 2p": 2, "the rest": 95}}, "structure": {"cell": {"a": 6.525, "b": 6.216, "c": 10.149}, "sites": [["K", "4c", 0.1616, 0.25, 0.4649], ["Na", "8d", 0.0104, 0.0088, 0.7691], ["Fe", "4c", 0.1691, 0.25, 0.0106], ["O", "4a", 0, 0, 0], ["O", "4c", 0.282, 0.25, 0.1785], ["O", "4c", 0.3361, 0.25, 0.8624]], "relaxed_in": "r²SCAN+U (U = 2.5 eV on Fe)", "starting_structure": "a measured one from the Crystallography Open Database"}, "ground_state": {"method": "r²SCAN+U", "program": "our DFT code", "energy_above_hull_meV_per_atom": 0, "magnetic_order": "antiferromagnetic"}, "notes_on_the_results": {"notes": ["The highest energy at which K 3p holds most of the states is −12.69 eV, and the next band begins 6.60 eV above that."]}, "run_times": {"this_property": ["Our DFT code, r²SCAN+U single point with density of states (28 atoms, 48 k-points, 486-point k-mesh for the density of states, spin-polarised): 3.2 min on 16 vCPUs (AMD EPYC)."]}}